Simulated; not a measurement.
{"formula": "Nb3Si2", "space_group": "P4/mbm", "property": "surface energy and work function", "of": {"face": "(2 0 1)", "termination": "Si, with Nb at 0.24 Å beneath it as cut"}, "method": {"name": "r²SCAN on a slab", "program": "dft", "known_error": "In our r²SCAN tests, work functions were 0.2 eV too low on average and up to 0.7 (37 faces of 16 crystals), and five elements' mean surface energies within 21% of measurement; compounds' are untested."}, "notes": ["The surface stress is rough: in our test on one face of a metal, it went from 0.8 to 1.9 N/m with the mesh and the thickness.", "The cut breaks 30.6 Nb–Nb (3.05 to 3.53 Å) and 24.5 Nb–Si (2.59 to 2.68 Å) bonds per nm², for the two new faces together.", "The slab is bare and stoichiometric. A learned potential (PET-OMat) chose its cut and starting positions, from which r²SCAN relaxed it. A reconstruction may have been missed, and no other thickness was tried."], "structure": {"cell": {"a": 6.732, "c": 3.503}, "sites": [["Nb", "2a", 0, 0, 0], ["Nb", "4h", 0.1718, 0.6718, 0.5], ["Si", "4g", 0.3729, 0.8729, 0]], "relaxed_in": "r²SCAN", "starting_structure": "a calculated one from the Materials Project", "slab": {"atoms": 50, "thickness_A": 12.1, "surface_cell": {"a": 6.73, "b": 9.72, "gamma": 90.0}}}, "values": {"surface_energy_J_per_m2": 2.18, "work_function_eV": 4.46, "tensile_surface_stress_averaged_over_directions_N_per_m": 2.0, "outer_atoms_move_out_from_slab_middle_A": {"Si": 0.07}}, "ground_state": {"method": "r²SCAN", "program": "dft", "energy_above_hull_meV_per_atom": 16, "magnetic_order": "none"}, "run_times": {"this_property": ["The learned potential PET-OMat, screening and relaxations of candidate slabs, 4 runs (at most 112 atoms): from 28 s (1 face) to 2.8 min (11 faces) on 16 vCPUs, summing to 4.8 min.", "r²SCAN relaxation in a fixed cell, 6 runs (cell with vacuum): from 90 s (20 atoms, 66 k-points, 5 steps) to 5.8 min (60 atoms, 24 k-points, 5 steps) on 16 vCPUs, summing to 16 min.", "r²SCAN single point, 11 runs: from 8 s (10 atoms, 1,440 k-points) to 2.0 min (60 atoms, 48 k-points, cell with vacuum) on 16 vCPUs, summing to 7.7 min.", "Together these used 7.5 vCPU-hours.", "These runs were for 6 cuts of its faces together."]}}